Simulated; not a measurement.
{"formula": "InAlP2S8", "space_group": "P222", "property": "lattice thermal conductivity", "of": {"temperature_K": 300}, "method": {"name": "harmonic phonons by finite displacements in r²SCAN+rVV10", "program": "Our DFT code for the forces and phonopy 4.13 for the interpolation, with our own scripts for the force constants and sums", "known_error": "In our tests of r²SCAN, 11 of 136 crystals with a measured structure had an imaginary mode, and in 7 crystals whose lowest mode was at 20i to 73i cm⁻¹, VASP's lay within 9 cm⁻¹ of it."}, "notes": ["Wavevectors q are in the reciprocal axes of the conventional cell.", "The remaining notes are on the crystal's structure and ground state.", "The gap in r²SCAN+rVV10 is typically 20 to 30% too narrow, by our tests."], "caution": "Some of these results are doubtful; see the notes after them.", "values": {"conductivity_W_per_m_K": null}, "structure": {"cell": {"a": 5.658, "b": 6.095, "c": 9.413}, "sites": [["In", "1a", 0, 0, 0], ["Al", "1g", 0, 0.5, 0.5], ["P", "1c", 0, 0.5, 0], ["P", "1h", 0.5, 0.5, 0.5], ["S", "4u", 0.2125, 0.2977, 0.122], ["S", "4u", 0.276, 0.3012, 0.6146]], "relaxed_in": "r²SCAN+rVV10", "starting_structure": "a calculated one, made by putting other elements into a structure from the Materials Project or the Crystallography Open Database and relaxing it with the learned potential PET-OMat"}, "ground_state": {"method": "r²SCAN+rVV10", "program": "our DFT code", "energy_above_hull_meV_per_atom": 67, "magnetic_order": "none"}, "notes_on_the_results": {"notes": ["No conductivity was calculated, since the Boltzmann equation needs every phonon to be real.", "There are imaginary modes at 2 of the 8 wavevectors that were calculated. The lowest calculated mode is 12i cm⁻¹ at q = (1/2, 0, 0). It has 58% of its kinetic energy on S and 32% on In. S moves furthest. So the crystal would probably distort at 0 K, unless zero-point motion prevents it. Heat can make such a structure stable, which harmonic phonons can't show."]}, "run_times": {"this_property": ["Our DFT code, r²SCAN+rVV10 single point (12 atoms, 64 k-points): 25 s on 4 vCPUs (AMD EPYC).", "Our DFT code, r²SCAN+rVV10 single point, 90 runs: from 7 s (12 atoms, 64 k-points) to 26 s (24 atoms, 32 k-points) on 16 vCPUs, summing to 18 min.", "Our DFT code, r²SCAN DFPT permittivity and Born charges with their ground state (12 atoms, 48 k-points, further k-points of its own for the field's response): 12 s on 16 vCPUs (AMD EPYC).", "phonopy, phonon spectrum and thermal properties from given force constants (12 atoms): 3 s on 4 vCPUs (AMD EPYC).", "phonopy, phonon density of states from given force constants (12 atoms): 2 s on 4 vCPUs (AMD EPYC).", "Together these used 4.9 vCPU-hours."]}}